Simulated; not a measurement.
{"formula": "Ca2AgSi", "space_group": "P2_1/m", "property": "optical response and colour of a metal", "method": {"name": "r²SCAN", "program": "dft", "known_error": "In our tests on 21 metals, its reflectance near 633 nm missed the measured one by 4 percentage points in the median, but by 19 to 28 in copper, TiN and AuAl₂, and in an earlier test by 38 in VN."}, "notes": ["The spectrum is that of independent particles, without local fields or spin–orbit coupling. The free electrons' damping isn't calculated, but taken as 0.1 eV. The transitions between bands are smeared by 0.1 eV, and their lifetimes, which would smooth peaks and dips, are left out.", "A reflectance is a flat surface's at normal incidence, and the colour is that of its mirror reflection in daylight. They and ε are means over polarisations. The film is free-standing and has that mean ε, and the sunlight is AM1.5G. The sphere is far smaller than the wavelength, and a value for a range is a mean over photon energy.", "r²SCAN puts the filled d bands of Ag too high, so any transitions from them begin too low, in a true metal by some tenths of an eV.", "The lowest plasmon is taken as the first energy at which ε₁ rises through zero with an ε₂ under 2, or under 5 if that zero is sharp. The strongest peak of energy loss can lie far higher. Over 8 eV ε₁ often grazes zero, so the plasmon can be many eV wide, and another zero could have counted. Its energy hasn't been tested against measurement."], "structure": {"cell": {"a": 5.854, "b": 4.502, "c": 8.273, "beta": 110.16}, "sites": [["Ca", "2e", 0.2073, 0.25, 0.4303], ["Ca", "2e", 0.7187, 0.25, 0.9262], ["Ag", "2e", 0.6596, 0.25, 0.2768], ["Si", "2e", 0.1518, 0.25, 0.7876]], "relaxed_in": "r²SCAN", "starting_structure": "a calculated one from the Alexandria database"}, "values": {"unscreened_plasma_energy_of_free_electrons_eV": 2.45, "least_unscreened_plasma_energy_over_polarisations_eV": 1.71, "polarisation_of_plasmon_and_onset": "in the direction in which the crystal conducts best", "lowest_plasmon_eV": 11.64, "interband_onset_eV": null, "reflectance_percent": {"450 nm": 45, "550 nm": 53, "633 nm": 56, "650 nm": 56}, "permittivity_at_633_nm": {"ε1": -4.3, "ε2": 16}, "interband_ε2": {"0.5 eV": 7.3, "0.75 eV": 9.9, "1 eV": 19, "1.25 eV": 23, "1.5 eV": 23, "2 eV": 15, "3 eV": 8.0, "5 eV": 4.9}, "plasmonic_quality_−ε1/ε2_at_633_nm": 0.27, "colour_CIELAB": {"L*": 78, "a*": 0, "b*": 8, "C*": 8}, "sunlight_absorbed_by_an_opaque_piece_percent": 49, "daylight_through_a_10_nm_film_percent": 34, "width_of_hyperbolic_range_eV": 0.13, "absorption_of_a_small_sphere_in_water_um2_per_um3": {"400 to 700 nm": 24, "700 to 1350 nm": 5.0}, "mean_interband_ε2_from_800_to_2500_nm": 17}, "ground_state": {"method": "r²SCAN", "program": "dft", "energy_above_hull_meV_per_atom": 60, "magnetic_order": "none"}, "notes_on_the_results": {"notes": ["The free electrons' plasma energy is 2.45 eV (3.1 along b, 2.3 at 7° from a and 1.7 nearly perpendicular to the ab plane). The plasmon is given for light polarised in the direction in which the crystal conducts best. That polarisation's ε₁ first rises through zero at 0.71 eV, but with an ε₂ of 11 that is too damped to count as a plasmon. The lowest zero that is sharp, or has little loss, is the plasmon at 11.64 eV.", "Up to 8 eV, the mean ε₂ of the transitions between bands has local peaks of 25 at 1.6 eV and 5.1 at 5.2 eV. For light polarised in the direction in which the crystal conducts best, the ε₂ of the transitions between bands is already over 1 at 0.3 eV, the lowest energy that is looked at, so no onset is given. A clear window, in which it stays under 1 just above the plasmon, is looked for only where the plasmon lies under 5 eV.", "At 633 nm, by axis, ε is −13 + 20i at 40° from c, −5.5 + 14i along b and 5.7 + 13i at 20° from a. Depending on the polarisation, the reflectance runs from 42 to 69%, a contrast of 27 points.", "Between 0.5 and 5 eV, a small sphere of it in water absorbs with its most prominent peak at 4.12 eV, where its cross-section for each volume is 72 μm² per μm³ and ε is −1.1 + 3.3i for the polarisation that absorbs most. The sphere's plasmon needs ε₁ near −3.5 and a small ε₂.", "From 0.44 eV to 0.57 eV the crystal is hyperbolic: ε₁ is negative for one polarisation and positive for another, and in both larger in size than ε₂. The loss matters least at 0.46 eV, where ε is −34 + 25i along b and 9.7 + 6.4i at 44° from c. Its lower end is set by the positive ε₁, and just beyond it ε is 6.5 + 7.7i at 44° from c. Its upper end is set by the negative ε₁, and just beyond it ε is −14 + 14i along b."]}, "run_times": {"this_property": ["r²SCAN single point with independent-particle optics (8 atoms, 288 k-points, 144-point k-mesh for the optics, 121 bands, k·p interpolation between the k-points): 2.1 min on 4 vCPUs (Intel Xeon)."]}}